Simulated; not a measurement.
{"formula": "Bi2ZnPtO6", "space_group": "P2_1/c", "property": "refractive index and optical absorption", "method": {"name": "r²SCAN by independent particles, moved to HSE06's gap, without excitons, local fields, phonons or spin–orbit coupling", "program": "dft", "known_error": "In our tests on 54 crystals with direct gaps over 1.2 eV, it missed the refractive index measured below the gap by 3% on average, while Abbe numbers were about a quarter too high, and absorption near the edge was often only half the measured."}, "notes": ["If p, d or f levels of Bi and Pt form a band edge, spin–orbit coupling mixes them, which can brighten a weak or forbidden transition, though not one that parity forbids, and can shrink the spread between polarisations.", "The onsets share the error of HSE06's gap. We have no test on such crystals, and in our tests on nine compounds of Pd, Pt or Ir without moments, none an oxide, fluoride or chloride, HSE06 missed the measured gap by 0.3 eV on average, either way.", "Coordinates of k are in the reciprocal axes of the conventional cell.", "The remaining notes are on the crystal's structure and ground state.", "The gap of an oxide of Zn, Cd, In or tetravalent Sn in r²SCAN is often half the real one."], "caution": "Some of these results are doubtful; see the notes after them.", "structure": {"cell": {"a": 5.551, "b": 5.816, "c": 9.491, "beta": 124.14}, "sites": [["Bi", "4e", 0.2349, 0.0669, 0.7291], ["Zn", "2a", 0, 0, 0], ["Pt", "2d", 0.5, 0, 0.5], ["O", "4e", 0.1594, 0.0431, 0.256], ["O", "4e", 0.2048, 0.6762, 0.021], ["O", "4e", 0.3509, 0.2274, 0.0657]], "relaxed_in": "r²SCAN", "starting_structure": "a calculated one from the Alexandria database"}, "values": {"refractive_index_at_long_wavelengths": 2.58, "electronic_permittivity": 6.67, "refractive_index_at_589_nm": 2.75, "refractive_index_at_589_nm_by_polarisation": {"perpendicular to the ab plane": 2.68, "along b": 2.69, "along a": 2.89}, "birefringence_at_long_wavelengths": 0.153, "birefringence_at_589_nm": 0.21, "abbe_number": null, "onset_of_direct_absorption_at_1_per_μm_eV": 2.55, "onset_above_band_gap_eV": 0.14, "onset_of_direct_absorption_at_10_per_μm_eV": 3.11, "direct_absorption_at_589_nm_per_μm": 0, "efficiency_of_an_ideal_solar_cell_0.5_μm_thick_by_direct_absorption_percent": 10.8}, "ground_state": {"method": "r²SCAN", "program": "dft", "energy_above_hull_meV_per_atom": 44, "magnetic_order": "none"}, "notes_on_the_results": {"notes": ["Every transition is moved up by 0.89 eV, which makes the least direct gap 2.45 eV, as in HSE06. The band gap in HSE06 is 2.41 eV, and without phonons nothing is absorbed between the two.", "The transition across r²SCAN's least direct gap, at the zone-boundary point k = (0.5, 0.5, −0.5), is forbidden or nearly so: its Kane energy 2|p|²/m is under 0.01 eV. The first transition at that point whose mean Kane energy is 1 eV or more lies 0.96 eV higher.", "Some polarisation reaches 1 per μm at 2.51 eV, and at 2.72 eV all of them do, a spread of 0.21 eV. The first polarisation lies at 20° from a and the last at 17° from c, 87° apart.", "Up to 9 eV, the mean ε₂, smoothed by 0.1 eV, has a peak of 8.8 at 6.0 eV.", "The mean index rises by 0.2043 from 656 to 486 nm, for an Abbe number of 8.6, which doesn't count, since the crystal absorbs at or near those wavelengths.", "Sunlight (AM1.5G) offers 7.4 mA/cm² above the band gap of 2.41 eV, of which a film 500 nm thick on a mirror, with no reflection at its front, absorbs 5.6. With only the radiative loss of a perfect absorber with that gap, a film's efficiency would be 10.8%.", "Spin–orbit coupling, which is left out, narrows the least direct gap by 0.05 eV, and may move the onsets by as much."]}, "run_times": {"this_property": ["HSE06 single point with band energies (20 atoms, 36 k-points, bands at 8 k-points): 26 s on 16 vCPUs (AMD EPYC).", "r²SCAN single point with independent-particle optics (20 atoms, 72 k-points, 36-point k-mesh for the optics, 163 bands, k·p interpolation between the k-points): 86 s on 4 vCPUs (AMD EPYC).", "r²SCAN single point with independent-particle optics (20 atoms, 72 k-points, 1 k-point for the optics, 38 empty bands): 32 s on 4 vCPUs (AMD EPYC).", "Together these used 15 vCPU-minutes."]}}